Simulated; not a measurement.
{"formula": "ZnP2", "space_group": "P2_1/c", "property": "thermal expansion", "method": {"name": "the quasi-harmonic approximation to first order (Grüneisen's relation), by finite displacements in r²SCAN", "program": "The DFT code for the forces and stresses, with our own scripts for the phonons and their sums", "known_error": "In our test of r²SCAN on 31 insulators without moments, mostly simple and all bonded in three dimensions, the mean coefficient near 300 K was typically 9% from the measured one, and nine in ten were within 20%, while the seven whose axes were compared, all uniaxial, were typically 1 × 10⁻⁶/K off along an axis and 4 at worst, which a crystal that expands more may exceed."}, "notes": ["The phonons are frozen waves at 4 special wavevectors, in supercells of up to 48 atoms, with the crystal pulled and pushed by up to 0.8%.", "The modes and the stiffness are kept as at 0 K, so above 300 K a real crystal's coefficient usually rises further than these do.", "The full quasi-harmonic approximation, which lets the crystal soften as it swells and here, as a simplification, takes each frequency as a straight line in the strain, tends to overshoot in insulators.", "The listed modes are at the volume of 0 K, and their Grüneisen parameters are for pressure from all sides. A single mode's is less sure than a group's, above all at a low frequency.", "Left out are defects, melting and other changes of phase, and any anharmonicity beyond the modes' shift with strain.", "A mean coefficient is over the directions, and at one temperature unless a range is named. The bulk moduli are Reuss's bound. Those at 0 and 300 K are the static lattice's at those temperatures' volumes, so they have only the softening that comes from swelling. The modes are grouped by frequency, and their Grüneisen parameters are weighted by heat capacity. Those, the thermal pressures and any compliances are at the volume of 0 K with zero-point motion, and the mean coefficient is the thermal pressure over three times the modulus there.", "Wavevectors q are in the reciprocal axes of the conventional cell."], "values": {"mean_linear_expansion_at_300_K_1e-6_per_K": 7.0, "expansion_by_axis_at_300_K_1e-6_per_K": {"a": 7.4, "b": 6.1, "c": 7.5}, "principal_expansions_at_300_K_1e-6_per_K": [6.1, 7.4, 7.5], "mean_linear_expansion_by_temperature_1e-6_per_K": {"100 K": 2.6, "200 K": 5.7, "300 K": 7.0, "400 K": 7.6, "500 K": 7.9, "700 K": 8.1, "1000 K": 8.3, "1300 K": 8.4}, "mean_linear_expansion_from_300_to_1000_K_1e-6_per_K": 8.0, "fully_quasi_harmonic_expansion_at_300_K_1e-6_per_K": 7.2, "mean_gruneisen_parameter_at_300_K": 0.86, "mean_frequency_by_third_of_the_modes_cm-1": {"lowest": 113, "middle": 261, "highest": 421}, "gruneisen_parameter_by_third_of_the_modes": {"lowest": 0.4, "middle": 1.2, "highest": 1.1}, "part_of_mean_expansion_by_third_of_the_modes_1e-6_per_K": {"lowest": 1.1, "middle": 3.4, "highest": 2.4}, "thermal_pressure_at_300_K_MPa_per_K": 1.5, "zero_point_swelling_percent_of_volume": 0.56, "volume_at_300_K_Å3_per_atom": 19.8, "density_at_300_K_g_per_cm3": 3.56, "static_bulk_modulus_GPa": 76, "bulk_modulus_at_0_K_GPa": 74, "bulk_modulus_at_300_K_GPa": 73, "heat_capacity_at_constant_pressure_at_300_K_J_per_K_mol_atoms": 21.5, "specific_heat_at_300_K_J_per_g_K": 0.506, "calculated_wavevectors": [{"at": "q = (1/2, 0, 0)", "percent_of_zone": 25.0, "modes_as_cm-1_and_gruneisen_parameter": [[58, 0.0], [63, 0.4], [66, -0.7], [75, -0.2], [86, 0.0], [89, -0.3], [92, -0.2], [99, -0.4], [103, -0.1], [104, 0.1], [104, 0.2], [106, 0.5], [107, 1.3], [108, 0.6], [112, 0.3], [119, 0.6], [122, 0.9], [126, 0.5], [129, 0.6], [130, -0.1], [132, 0.1], [137, 0.8], [139, 0.4], [142, 0.8], [146, 0.7], [158, 0.1], [184, 1.13], [198, 1.11], [207, 1.14], [208, 1.12], [226, 1.41], [227, 1.38], [243, 1.6], [245, 1.13], [250, 1.27], [262, 1.59], [267, 1.27], [270, 1.29], [272, 1.11], [289, 1.35], [318, 1.4], [323, 1.61], [327, 1.39], [327, 1.61], [340, 1.35], [342, 1.07], [350, 1.24], [351, 1.19], [352, 1.2], [359, 1.03], [359, 1.07], [362, 1.4], [372, 1.14], [383, 1.09], [396, 0.94], [401, 0.98], [427, 1.1], [429, 1.19], [431, 1.21], [432, 1.11], [434, 1.21], [434, 1.11], [440, 1.24], [442, 1.24], [448, 0.88], [450, 0.91], [453, 0.89], [457, 0.94], [460, 0.85], [465, 0.85], [465, 0.88], [465, 0.86]]}, {"at": "q = (1/2, 0, 1/2)", "percent_of_zone": 25.0, "modes_as_cm-1_and_gruneisen_parameter": [[72, 0.0], [72, 0.0], [74, 0.0], [74, 0.0], [86, 0.2], [86, 0.2], [91, 0.2], [91, 0.2], [112, -0.2], [112, -0.2], [119, 0.6], [119, 0.6], [123, 0.6], [123, 0.6], [126, 0.5], [126, 0.5], [128, 0.6], [128, 0.6], [132, 1.0], [132, 1.0], [147, 1.0], [147, 1.0], [156, 0.6], [156, 0.6], [161, 0.8], [161, 0.8], [185, 0.81], [185, 0.81], [205, 1.13], [205, 1.13], [214, 1.27], [214, 1.27], [237, 1.26], [237, 1.26], [250, 1.43], [250, 1.43], [264, 1.22], [264, 1.22], [273, 1.5], [273, 1.5], [324, 1.4], [324, 1.4], [327, 1.32], [327, 1.32], [333, 1.36], [333, 1.36], [348, 1.35], [348, 1.35], [361, 1.21], [361, 1.21], [363, 1.22], [363, 1.22], [383, 0.94], [383, 0.94], [393, 0.96], [393, 0.96], [420, 1.15], [420, 1.15], [422, 1.14], [422, 1.14], [437, 1.17], [437, 1.17], [442, 1.25], [442, 1.25], [451, 0.9], [451, 0.9], [454, 0.93], [454, 0.93], [461, 0.85], [461, 0.85], [465, 0.88], [465, 0.88]]}, {"at": "q = (1/2, 1/2, 0)", "percent_of_zone": 25.0, "modes_as_cm-1_and_gruneisen_parameter": [[66, -0.5], [66, -0.5], [68, -0.3], [68, -0.3], [94, 0.2], [94, 0.2], [96, 0.4], [96, 0.4], [104, 0.0], [104, 0.0], [109, 0.4], [109, 0.4], [112, 0.4], [112, 0.4], [125, 0.0], [125, 0.0], [131, 0.7], [131, 0.7], [139, 0.8], [139, 0.8], [145, 1.2], [145, 1.2], [156, 0.2], [156, 0.2], [173, 1.11], [173, 1.11], [187, 0.84], [187, 0.84], [206, 1.22], [206, 1.22], [221, 1.29], [221, 1.29], [230, 1.22], [230, 1.22], [252, 1.53], [252, 1.53], [267, 1.25], [267, 1.25], [281, 1.25], [281, 1.25], [314, 1.47], [314, 1.47], [324, 1.44], [324, 1.44], [347, 1.24], [347, 1.24], [350, 1.34], [350, 1.34], [353, 1.27], [353, 1.27], [359, 1.05], [359, 1.05], [374, 1.11], [374, 1.11], [398, 0.96], [398, 0.96], [429, 1.12], [429, 1.12], [431, 1.17], [431, 1.17], [433, 1.19], [433, 1.19], [441, 1.23], [441, 1.23], [449, 0.94], [449, 0.94], [452, 0.92], [452, 0.92], [458, 0.85], [458, 0.85], [466, 0.83], [466, 0.83]]}, {"at": "q = (1/2, 1/2, 1/2)", "percent_of_zone": 25.0, "modes_as_cm-1_and_gruneisen_parameter": [[88, 0.0], [88, 0.0], [88, -0.2], [88, -0.2], [99, 0.3], [99, 0.3], [100, 0.1], [100, 0.1], [114, 0.8], [114, 0.8], [117, 1.0], [117, 1.0], [124, 0.9], [124, 0.9], [126, 1.0], [126, 1.0], [136, 0.8], [136, 0.8], [136, 0.9], [136, 0.9], [158, 0.5], [158, 0.5], [164, 0.8], [164, 0.8], [174, 0.68], [174, 0.68], [176, 1.03], [176, 1.03], [203, 1.04], [203, 1.04], [206, 1.23], [206, 1.23], [238, 1.27], [238, 1.27], [242, 1.37], [242, 1.37], [263, 1.33], [263, 1.33], [269, 1.37], [269, 1.37], [318, 1.28], [318, 1.28], [323, 1.36], [323, 1.36], [341, 1.37], [341, 1.37], [343, 1.38], [343, 1.38], [360, 1.24], [360, 1.24], [361, 1.21], [361, 1.21], [387, 0.94], [387, 0.94], [389, 0.96], [389, 0.96], [420, 1.16], [420, 1.16], [420, 1.14], [420, 1.14], [437, 1.18], [437, 1.18], [442, 1.23], [442, 1.23], [449, 0.94], [449, 0.94], [453, 0.97], [453, 0.97], [461, 0.86], [461, 0.86], [462, 0.83], [462, 0.83]]}]}, "measured": ["Measured: bulk modulus 64.5 GPa (single crystal, ultrasonic velocities).", "Measured: density 3.55 g/cm³ (β, monoclinic).", "Measured on ZnP2 (phase not stated): heat capacity 73.2 J/(mol K), or 24.4 J/(K·mol of atoms) (298 K).", "Measured on ZnP2 (phase not stated): heat capacity 73.2 J/(mol K) (298 K).", "Measured on ZnP2 (P43212): volume 19.82 Å³/atom (diffraction)."], "structure": {"cell": {"a": 8.811, "b": 7.264, "c": 7.533, "beta": 102.34}, "sites": [["Zn", "4e", 0.082, 0.2471, 0.3945], ["Zn", "4e", 0.3923, 0.5962, 0.2243], ["P", "4e", 0.0766, 0.744, 0.8948], ["P", "4e", 0.2351, 0.5191, 0.44], ["P", "4e", 0.242, 0.5157, 0.9282], ["P", "4e", 0.3756, 0.573, 0.7165]], "relaxed_in": "r²SCAN", "starting_structure": "a calculated one from the Materials Project"}, "ground_state": {"method": "r²SCAN", "program": "dft", "energy_above_hull_meV_per_atom": 0, "magnetic_order": "none"}, "notes_on_the_results": {"notes": ["As a check, a set that samples the zone more coarsely (one special wavevector, in a supercell of 48 atoms) gives a mean coefficient of 7.1 × 10⁻⁶/K and a mean Grüneisen parameter of 0.88, both at 300 K. In one direction the two sets' coefficients differ by up to 0.9 × 10⁻⁶/K. Both sets were chosen by the learned potentials PET-OMAD and PET-MAD, which give 7.5 and 6.8 × 10⁻⁶/K for the mean coefficient at 300 K, on structures that the potentials relaxed and DFT didn't.", "In the coarser set of wavevectors, the Grüneisen parameters of the groups of modes differ by up to 0.05, and their mean frequencies by up to 1%.", "Modes with a negative Grüneisen parameter cancel 2% of what the rest adds to the mean coefficient. In the coarser set that share is 1%.", "In so low a symmetry the expansion's principal directions needn't be the cell's axes. That of the lowest coefficient lies at 90° to a, 0° to b and 90° to c, and that of the highest at 42° to a, 90° to b and 35° to c. At the rate that holds at 300 K, β changes by +0.01° for each 1000 K.", "In DFT the crystal has no imaginary mode at the wavevectors that were calculated for these numbers, near the volume that zero-point motion gives it. It is stable throughout the zone in the learned potentials PET-OMAD, PET-MAD and PET-OMat, on structures that the potentials relaxed and DFT didn't.", "A separate calculation of its harmonic spectrum, by frozen waves, found no imaginary mode at its own wavevectors.", "The remaining notes are on the crystal's structure and ground state.", "At its size, the gap in r²SCAN is typically 20 to 40% too narrow, by our tests, and can be under half the real one."]}, "run_times": {"this_property": ["The learned potential PET-OMAD, relaxation, and quasi-harmonic phonons in supercells (24-atom unit cell): 3.2 min on 16 vCPUs (AMD EPYC).", "The learned potential PET-MAD, relaxation, and quasi-harmonic phonons in supercells (24-atom unit cell): 3.5 min on 16 vCPUs (AMD EPYC).", "The learned potential PET-OMat, relaxation, and quasi-harmonic phonons in supercells (24-atom unit cell): 2.9 min on 16 vCPUs (AMD EPYC).", "r²SCAN single point, 644 runs: from 8 s (24 atoms, 120 k-points) to 88 s (48 atoms, 64 k-points) on 16 vCPUs (AMD EPYC), summing to 9.2 h.", "Together these used 150 vCPU-hours."]}}